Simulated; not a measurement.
{"formula": "CuFeAlO4", "space_group": "P4_122", "property": "relaxed structure and formation energy", "method": {"name": "r²SCAN+U (U = 3 eV on Cu and 2.5 eV on Fe)", "program": "dft", "known_error": "On oxides, oxysalts and halides of mono- and divalent Cu in our tests, each left out of the fit of its elements' energies, it missed measured formation enthalpies by 0.02 eV per atom on average. Its competing phases and elements may have used any of our builds. Put on one zero, their energies agreed within 0.13 meV per atom in nine of ten, but about one magnetic run in fifty ended in another state."}, "notes": ["A learned potential took the relaxation's first steps, and DFT finished it. No distortion of lower symmetry was looked for, except any that an order of spins or orbitals brings, so the crystal may be unstable against one.", "The hull is built from a list of measured and predicted phases of these elements, in the same method. Most of those were relaxed by a learned potential and then loosely by DFT, which in a few left the potential's cell as it was.", "The energies of the metals with a U, and of O₂, F₂ and Cl₂, each have a shift that is fitted to measured formation enthalpies.", "A label such as O1 counts that element's sites, in the structure's order.", "The formation energy is relative to Cu's fitted energy, Fe's fitted energy, fcc Al and O₂'s fitted energy.", "Our list of phases has no other structure of this formula, so none was compared.", "In our tests on ten oxides and oxychlorides of divalent Cu, the gap in r²SCAN with a U missed measured ones by 0.4 eV on average, and was from 1.0 too narrow to 0.4 too wide.", "r²SCAN+U can choose the wrong magnetic order, or give one to a crystal that really has none.", "Where Cu is beyond divalent, the gap and the moments can be false: r²SCAN with a U gave both to LaCuO₃, whose films are paramagnetic metals (Wang et al., arXiv:2504.07369, 2025)."], "caution": "Some of these results are doubtful; see the notes after them.", "structure": {"cell": {"a": 5.991, "c": 7.772}, "sites": [["Cu", "4c", 0.2545, 0.2545, 0.375], ["Fe", "4a", 0, 0.2552, 0], ["Al", "4b", 0.5, 0.2559, 0], ["O", "8d", 0.0393, 0.2629, 0.7432], ["O", "8d", 0.2624, 0.469, 0.9933]], "relaxed_in": "r²SCAN+U (U = 3 eV on Cu and 2.5 eV on Fe)", "before_relaxation": {"source": "a calculated one from the Open Quantum Materials Database", "space_group": "P4_122", "cell": {"a": 5.926, "c": 7.906}, "sites": [["Cu", "4c", 0.2542, 0.2542, 0.375], ["Fe", "4a", 0, 0.2548, 0], ["Al", "4b", 0.5, 0.2553, 0], ["O", "8d", 0.0363, 0.2619, 0.7466], ["O", "8d", 0.2615, 0.4723, 0.9914]]}}, "values": {"formation_energy_eV_per_atom": -1.983, "energy_above_hull_meV_per_atom": 70, "band_gap_eV": 0.83, "gap_is_direct": true, "least_direct_gap_eV": 0.83, "density_g_per_cm3": 5.01, "volume_Å3_per_atom": 9.96, "magnetic_order": "ferrimagnetic", "kind_of_order_is_decided_in_this_method": false, "net_moment_μB_per_formula_unit": 4.0, "dimensions_of_bonding": 3, "is_polar": false, "nearest_neighbours_Å": {"Al–O": 1.9, "Cu–O": 1.95, "Fe–O": 2.01}, "neighbours": {"Cu": "4 O (2 at 1.95 and 2 at 1.99 Å) [CuO₄ tetrahedron, angles 104 to 121°]", "Fe": "6 O (2 at 2.01, 2 at 2.03 and 2 at 2.04 Å) [FeO₆ octahedron, angles 79 to 102°]", "Al": "6 O (2 at 1.90, 2 at 1.91 and 2 at 1.93 Å) [AlO₆ octahedron, angles 83 to 96°]", "O1": "1 Al at 1.93 Å, 1 Cu at 1.99 Å and 2 Fe at 2.01 and 2.04 Å", "O2": "2 Al at 1.90 and 1.91 Å, 1 Cu at 1.95 Å and 1 Fe at 2.03 Å"}, "shortest_distances_of_other_pairs_Å": {"Al–Al": 2.84, "Fe–Al": 2.88, "Fe–Fe": 2.91, "Cu–Al": 3.26, "Cu–Fe": 3.29, "Cu–Cu": 3.53}, "lowest_mixture_of_other_formulas": [{"formula": "Al2O3", "space_group": "R-3c", "share_of_atoms": 0.357, "formation_energy_eV_per_atom": -3.397, "structure_is_from": "the Materials Project"}, {"formula": "Fe2O3", "space_group": "R-3c", "share_of_atoms": 0.357, "formation_energy_eV_per_atom": -1.703, "structure_is_from": "the Materials Project"}, {"formula": "CuO", "space_group": "C2/c", "share_of_atoms": 0.286, "formation_energy_eV_per_atom": -0.813, "structure_is_from": "the Materials Project"}], "energy_above_that_mixture_meV_per_atom": 70}, "notes_on_the_results": {"notes": ["Through its 4 O, Cu shares corners with 6 Fe and 6 Al. Through its 6 O, Fe shares edges with 2 Fe and 4 Al, and corners with 6 Cu. Through its 6 O, Al shares edges with 4 Fe and 2 Al, and corners with 6 Cu.", "The magnetic order is undecided, since the lowest states are too close to rank with confidence.", "The gap depends on the order: in r²SCAN+U and on the same k-points, another state, with opposed spins and no net moment, has a gap that is 0.39 eV wider.", "Occupations of the d shells' natural orbitals, out of 1 for each spin, with U = 3 eV on Cu and 2.5 eV on Fe: Cu, majority 1.00 × 2, 0.99 × 3 and minority 1.00 × 2, 0.99 × 2, 0.28; Fe, majority 1.00 × 3, 0.99 × 2 and minority 0.29, 0.28, 0.08 × 2, 0.06.", "The electrons with a U may settle in several states, and this is the lowest that a search found in this cell.", "The band gap is direct, at a point near k = (0, 0, 0.08). Both edges of the gap belong to the majority spin. Here k is in the reciprocal axes of the conventional cell."]}, "run_times": {"relaxation_and_ground_state": ["The learned potential PET-OMat, first guess at the structure, which DFT may not use (28 atoms): 13 s on 4 vCPUs (AMD EPYC).", "r²SCAN+U single point, 7 runs (28 atoms): from 25 s (36 k-points, spin-polarised, light settings) to 46 s (54 k-points, spin-polarised, light settings) on 4 vCPUs (AMD EPYC), summing to 4.0 min.", "r²SCAN+U single point, 14 runs (spin-polarised): from 19 s (28 atoms, 54 k-points, light settings) to 60 s (56 atoms, 96 k-points) on 16 vCPUs (AMD EPYC), summing to 6.9 min.", "r²SCAN+U search for the lowest filling of the orbitals, with its SCF unconverged (28 atoms, 8 k-points, spin-polarised, light settings): 18 min on 16 vCPUs (AMD EPYC).", "r²SCAN+U relaxation, 4 runs (spin-polarised): from 28 s (28 atoms, 64 k-points, 5 steps) to 46 s (28 atoms, 64 k-points, 8 steps) on 16 vCPUs (AMD EPYC), summing to 2.4 min.", "r²SCAN+U single point (28 atoms, 36 k-points, spin-polarised): 2.6 min on 4 vCPUs (AMD EPYC).", "r²SCAN+U search for the lowest filling of the orbitals, 2 runs (28 atoms, 8 k-points, spin-polarised, light settings): 29 s to 15 min each on 4 vCPUs (AMD EPYC).", "r²SCAN+U single point with band energies, 3 runs (28 atoms, 192 k-points, spin-polarised): from 18 s (bands at 6 k-points) to 49 s (bands at 66 k-points) on 16 vCPUs (AMD EPYC), summing to 1.7 min.", "Together these used 9.1 vCPU-hours."]}}